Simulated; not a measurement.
{"material": "P6/mmm YB₂(11-20) on Cmce CoGe₂(201)", "family": "joints between two conductors", "design": {"substrate": "CoGe2", "film": "YB2", "fit": 1}, "method": "One abrupt interface between two stoichiometric slabs in vacuum, at 0 K, with the film strained to the substrate. Indices are on the axes of each space group's standard setting. Each crystal was relaxed beforehand in r²SCAN+rVV10 in VASP. The learned potential PET-MAD ranked its faces and endings, and with D3 chose the arrangement, and but for magnetic metals and some other magnets set the film's thinning and inner displacements and each slab's far face, which DFT holds as they are. r²SCAN+rVV10 in our DFT code (PAW, 480 eV, dipole correction) relaxed up to 6 Å on each side of the interface, and the same atoms of each slab alone, for up to three pairs of endings. The values are those of the pair with the highest work of separation less the cost of its two cuts, which is the potential's less what the bare slabs gain in DFT.", "check_against_measurements": {"summary": "The works were compared with published values for 30 pairs. The 6 pairs of solid elements, whose values rest on estimated surface energies, were 0.27 J/m² off (root mean square), but the 24 of a metal on a carbide, nitride or boride, mostly measured as liquid drops and then raised by 28% (the median by which the solid metals' calculated surface energies exceed their liquids' measured surface tensions), were 1.3 J/m² too high on average, and their differences hardly beat predicting none (1.15 against 1.26 J/m²). The work functions of 41 faces, nearly all of elements, were 0.31 eV off, and 0.11 eV too low on average. Works between other compounds, and the distance, are unchecked. About a fifth of the library was added after this comparison: most of its magnets, ordered alloys and semimetals, every crystal of over 24 atoms, and those with Pr, Nd or a noble gas.", "properties": {"work of separation": {"bar": "missed, with an error in a change of 1.18 J/m², against a bar of 0.45 and 1.44 for predicting no change", "least_change_taken_as_resolved": "1.45 J/m²"}, "contact potential": {"bar": "missed, with an error in a change of 0.41 eV, against a bar of 0.30 and 0.82 for predicting no change", "least_change_taken_as_resolved": "0.45 eV"}}}, "warnings": ["Nothing tests how far the two crystals would react in time, or whether this interface could be grown. Other faces, endings or oxygen contents can give very different values."], "substrate": {"formula": "CoGe2", "space_group": "Cmce", "lattice_lengths_A": [10.748, 5.582, 5.584], "face": "(201)", "cells_in_the_ending": 1, "outer_planes_before_relaxing": "CoGe, CoGe₂ at 0.4 Å, Ge at 0.7 Å, CoGe at 2.1 Å", "on_the_relaxed_bare_face": "each element's outermost atom lies at a depth of 0.0 Å for Ge and 0.3 Å for Co", "bare_work_function_eV": 4.83}, "film": {"formula": "YB2", "space_group": "P6/mmm", "lattice_lengths_A": [3.296, 3.296, 3.86], "face": "(11-20)", "cells_in_the_ending": 1, "outer_planes_before_relaxing": "YB₂, YB₂ at 1.6 Å", "on_the_relaxed_bare_face": "each element's outermost atom lies at a depth of 0.0 Å for Y and 0.4 Å for B", "note": "The lattice lengths are the unstrained crystal's, and the bare levels the strained film's.", "bare_work_function_eV": 3.04}, "fit": "4 cells of YB₂(11-20) on 2 of CoGe₂(201), with [1-100] along [010], in 86.5 Å² and 156 atoms; the film is strained by +0.4% and −2.2% in the plane and +0.3% along its normal", "values": {"work_of_separation_J_per_m2": 2.81, "shortest_distance_across_A": 2.12, "contact_potential_eV": -1.78}, "standard_errors": {}, "definitions": {"work_of_separation_J_per_m2": "The energy to part the interface into two relaxed slabs, with the film still strained.", "shortest_distance_across_A": "The shortest distance between an atom of the substrate and one of the film.", "contact_potential_eV": "The film's work function less the substrate's, on the bare faces that join."}, "search": ["the learned potential PET-MAD, with D3's dispersion, relaxed 32 placings, and has a work of separation of 2.95 J/m² for this one", "CoGe₂ ends, before relaxing and in one cell of its face, in CoGe, CoGe₂ at 0.4 Å, Ge at 0.7 Å, CoGe at 2.1 Å", "YB₂ ends, before relaxing and in one cell of its face, in YB₂, YB₂ at 1.6 Å"], "other_endings": [], "bonding": "shortest distance across 2.12 Å (B–Ge, the film's atom first); contacts within 1.17 times their covalent radii and 0.7 Å of both atoms' shortest: B–Ge 9.2 per nm² at 2.12–2.23 Å, B–Co 4.6 per nm² at 2.36–2.40 Å, Y–Co 9.2 per nm² at 2.52–2.98 Å, Y–Ge 1.2 per nm² at 3.46 Å", "structure": {"cell_A": [[5.582, 0.0, 0.0], [0.0, 15.5, 0.0], [0.0, 0.0, 35.84]], "symbols": "Ge Co Ge Ge Co Ge Ge Co Ge Ge Co Ge Ge Co Ge Ge Co Ge Ge Co Ge Ge Co Ge Ge Co Ge Ge Co Ge Ge Co Ge Ge Co Ge Ge Co Ge Ge Co Ge Ge Co Ge Ge Co Ge Ge Co Ge Ge Co Ge Ge Co Ge Ge Co Ge Ge Co Ge Ge Co Ge Ge Co Ge Ge Co Ge Y B B Y B B Y B B Y B B Y B B Y B B Y B B Y B B Y B B Y B B Y B B Y B B Y B B Y B B Y B B Y B B Y B B Y B B Y B B Y B B Y B B Y B B Y B B Y B B Y B B Y B B Y B B Y B B", "substrate_atoms": 72, "positions_from_the_learned_potential_A": [[1.52, 4.34, 6.88], [0.05, 2.55, 7.2], [4.19, 0.6, 7.1], [1.39, 0.56, 7.15], [2.77, 6.34, 7.3], [4.48, 4.68, 7.35], [0.82, 6.12, 8.67], [2.78, 4.53, 9.09], [4.18, 2.55, 9.06], [1.43, 2.55, 9.09], [2.79, 0.57, 9.21], [3.66, 6.81, 9.41], [4.71, 0.32, 10.68], [5.58, 6.55, 10.97], [4.17, 4.56, 11.02], [1.37, 4.58, 11.03], [5.57, 2.58, 11.06], [1.91, 1.08, 11.39], [3.67, 2.37, 12.56], [0.03, 0.82, 12.89], [4.21, 6.64, 12.96], [1.4, 6.63, 12.93], [2.8, 4.61, 13.0], [0.88, 3.11, 13.25], [4.66, 4.41, 14.37], [2.78, 2.9, 14.96], [1.51, 0.83, 14.76], [4.04, 0.86, 14.68], [0.01, 6.75, 15.01], [1.88, 5.07, 15.12], [3.96, 6.46, 16.85], [5.58, 4.76, 16.37], [1.33, 2.84, 16.93], [4.19, 2.88, 16.93], [5.53, 0.93, 16.34], [1.46, 6.72, 16.96], [4.31, 12.09, 6.88], [2.84, 10.3, 7.2], [1.4, 8.35, 7.1], [4.18, 8.31, 7.15], [5.56, 14.09, 7.3], [1.69, 12.43, 7.35], [3.61, 13.87, 8.67], [5.57, 12.28, 9.09], [1.39, 10.3, 9.06], [4.22, 10.3, 9.09], [0.0, 8.32, 9.21], [0.87, 14.56, 9.41], [1.91, 8.07, 10.68], [2.78, 14.3, 10.97], [1.38, 12.31, 11.02], [4.16, 12.33, 11.03], [2.78, 10.33, 11.06], [4.7, 8.83, 11.39], [0.87, 10.13, 12.62], [2.79, 8.63, 12.97], [1.41, 14.3, 12.96], [4.2, 14.29, 12.95], [5.58, 12.33, 13.07], [3.67, 10.86, 13.35], [1.89, 12.16, 14.56], [5.57, 10.67, 15.06], [4.15, 8.61, 14.97], [1.33, 8.66, 14.84], [2.81, 14.26, 15.06], [4.74, 12.85, 15.36], [1.22, 14.42, 16.82], [2.72, 12.5, 17.86], [4.01, 10.59, 16.85], [1.52, 10.59, 16.84], [2.75, 8.67, 17.82], [4.04, 14.72, 17.01], [5.55, 8.65, 28.96], [3.58, 10.59, 28.51], [1.92, 10.58, 28.52], [2.76, 8.65, 27.07], [0.86, 10.58, 27.13], [4.65, 10.58, 27.14], [5.55, 8.65, 25.48], [3.68, 10.58, 25.42], [1.83, 10.58, 25.42], [2.75, 8.65, 23.8], [0.89, 10.58, 23.8], [4.62, 10.58, 23.8], [5.55, 8.66, 22.14], [3.69, 10.58, 22.18], [1.82, 10.58, 22.18], [2.76, 8.7, 20.57], [0.86, 10.57, 20.48], [4.64, 10.58, 20.48], [5.53, 8.68, 18.67], [3.62, 10.58, 19.0], [1.89, 10.57, 18.99], [5.55, 12.52, 28.96], [3.58, 14.46, 28.51], [1.92, 14.46, 28.52], [2.76, 12.52, 27.07], [0.86, 14.46, 27.13], [4.65, 14.46, 27.14], [5.55, 12.52, 25.48], [3.68, 14.46, 25.42], [1.83, 14.46, 25.42], [2.75, 12.52, 23.8], [0.89, 14.46, 23.8], [4.62, 14.46, 23.8], [5.54, 12.51, 22.14], [3.68, 14.45, 22.16], [1.82, 14.45, 22.16], [2.74, 12.47, 20.57], [0.86, 14.38, 20.48], [4.62, 14.39, 20.49], [5.53, 12.46, 18.68], [3.59, 14.29, 19.02], [1.86, 14.28, 19.0], [5.55, 0.9, 28.96], [3.58, 2.84, 28.51], [1.92, 2.83, 28.52], [2.76, 0.9, 27.07], [0.86, 2.83, 27.13], [4.65, 2.83, 27.14], [5.55, 0.9, 25.48], [3.68, 2.83, 25.42], [1.83, 2.83, 25.42], [2.75, 0.9, 23.8], [0.89, 2.83, 23.8], [4.62, 2.83, 23.8], [5.55, 0.89, 22.12], [3.68, 2.83, 22.15], [1.84, 2.83, 22.15], [2.76, 0.83, 20.46], [0.91, 2.84, 20.5], [4.63, 2.83, 20.5], [5.57, 0.89, 18.85], [3.62, 2.84, 19.06], [1.92, 2.83, 19.04], [5.55, 4.77, 28.96], [3.58, 6.71, 28.51], [1.92, 6.71, 28.52], [2.76, 4.77, 27.07], [0.86, 6.71, 27.13], [4.65, 6.71, 27.14], [5.55, 4.77, 25.48], [3.68, 6.71, 25.42], [1.83, 6.71, 25.42], [2.75, 4.77, 23.8], [0.89, 6.71, 23.8], [4.62, 6.71, 23.8], [5.55, 4.78, 22.13], [3.68, 6.72, 22.17], [1.83, 6.72, 22.17], [2.76, 4.83, 20.47], [0.88, 6.79, 20.51], [4.64, 6.78, 20.49], [5.56, 4.81, 18.86], [3.62, 6.87, 19.01], [1.9, 6.87, 19.06]], "relaxed_positions_A": [[1.52, 4.34, 6.88], [0.05, 2.55, 7.2], [4.19, 0.6, 7.1], [1.39, 0.56, 7.15], [2.77, 6.34, 7.3], [4.48, 4.68, 7.35], [0.82, 6.12, 8.67], [2.78, 4.53, 9.09], [4.18, 2.55, 9.06], [1.43, 2.55, 9.09], [2.79, 0.57, 9.21], [3.66, 6.81, 9.41], [4.71, 0.32, 10.68], [5.58, 6.55, 10.97], [4.17, 4.56, 11.02], [1.37, 4.58, 11.03], [5.57, 2.58, 11.06], [1.91, 1.08, 11.39], [3.68, 2.38, 12.55], [0.02, 0.82, 12.96], [4.2, 6.62, 12.96], [1.39, 6.6, 12.94], [2.79, 4.56, 13.04], [0.88, 3.11, 13.25], [4.65, 4.4, 14.39], [2.79, 2.86, 15.03], [1.55, 0.78, 14.76], [4.01, 0.81, 14.69], [-0.01, 6.73, 15.01], [1.9, 5.03, 15.15], [3.99, 6.45, 16.87], [5.59, 4.71, 16.39], [1.37, 2.85, 17.0], [4.18, 2.89, 17.0], [5.55, 1.02, 16.29], [1.44, 6.7, 16.96], [4.31, 12.09, 6.88], [2.84, 10.3, 7.2], [1.4, 8.35, 7.1], [4.18, 8.31, 7.15], [5.56, 14.09, 7.3], [1.69, 12.43, 7.35], [3.61, 13.87, 8.67], [5.57, 12.28, 9.09], [1.39, 10.3, 9.06], [4.22, 10.3, 9.09], [0.0, 8.32, 9.21], [0.87, 14.56, 9.41], [1.91, 8.07, 10.68], [2.78, 14.3, 10.97], [1.38, 12.31, 11.02], [4.16, 12.33, 11.03], [2.78, 10.33, 11.06], [4.7, 8.83, 11.39], [0.87, 10.13, 12.6], [2.79, 8.62, 13.01], [1.4, 14.27, 12.96], [4.19, 14.27, 12.96], [5.57, 12.3, 13.12], [3.68, 10.83, 13.36], [1.87, 12.13, 14.58], [5.56, 10.63, 15.12], [4.13, 8.59, 15.02], [1.3, 8.64, 14.85], [2.8, 14.2, 15.15], [4.69, 12.8, 15.36], [1.22, 14.47, 16.87], [2.74, 12.54, 17.75], [4.05, 10.57, 16.91], [1.49, 10.58, 16.89], [2.77, 8.64, 17.74], [4.13, 14.73, 17.0], [5.56, 8.65, 28.99], [3.59, 10.59, 28.54], [1.93, 10.59, 28.54], [2.76, 8.65, 27.09], [0.87, 10.59, 27.16], [4.66, 10.59, 27.16], [5.55, 8.65, 25.5], [3.68, 10.59, 25.44], [1.84, 10.59, 25.44], [2.76, 8.65, 23.82], [0.89, 10.59, 23.82], [4.63, 10.59, 23.82], [5.55, 8.67, 22.15], [3.68, 10.59, 22.2], [1.84, 10.59, 22.2], [2.76, 8.69, 20.57], [0.88, 10.59, 20.51], [4.64, 10.59, 20.51], [5.54, 8.67, 18.72], [3.63, 10.58, 19.02], [1.89, 10.58, 19.02], [5.56, 12.53, 28.99], [3.59, 14.47, 28.54], [1.93, 14.46, 28.54], [2.76, 12.53, 27.09], [0.87, 14.46, 27.16], [4.66, 14.46, 27.16], [5.55, 12.53, 25.5], [3.68, 14.46, 25.44], [1.84, 14.46, 25.44], [2.76, 12.53, 23.82], [0.89, 14.46, 23.82], [4.63, 14.46, 23.82], [5.55, 12.51, 22.15], [3.68, 14.45, 22.18], [1.83, 14.45, 22.18], [2.76, 12.49, 20.55], [0.88, 14.4, 20.5], [4.63, 14.41, 20.51], [5.54, 12.49, 18.7], [3.61, 14.34, 19.02], [1.87, 14.34, 19.0], [5.56, 0.9, 28.99], [3.59, 2.84, 28.54], [1.93, 2.84, 28.54], [2.76, 0.9, 27.09], [0.87, 2.84, 27.16], [4.66, 2.84, 27.16], [5.55, 0.9, 25.5], [3.68, 2.84, 25.44], [1.84, 2.84, 25.44], [2.76, 0.9, 23.82], [0.89, 2.84, 23.82], [4.63, 2.84, 23.82], [5.55, 0.88, 22.15], [3.68, 2.84, 22.19], [1.84, 2.84, 22.19], [2.76, 0.84, 20.51], [0.9, 2.83, 20.56], [4.63, 2.83, 20.56], [5.58, 0.9, 18.86], [3.63, 2.83, 19.1], [1.92, 2.83, 19.09], [5.56, 4.78, 28.99], [3.59, 6.72, 28.54], [1.93, 6.71, 28.54], [2.76, 4.78, 27.09], [0.87, 6.71, 27.16], [4.66, 6.71, 27.16], [5.55, 4.78, 25.5], [3.68, 6.71, 25.44], [1.84, 6.71, 25.44], [2.76, 4.78, 23.82], [0.89, 6.71, 23.82], [4.63, 6.71, 23.82], [5.55, 4.79, 22.15], [3.69, 6.73, 22.19], [1.84, 6.73, 22.19], [2.77, 4.83, 20.52], [0.88, 6.78, 20.53], [4.64, 6.77, 20.52], [5.55, 4.79, 18.9], [3.63, 6.85, 19.02], [1.9, 6.84, 19.07]], "largest_force_eV_per_A": 0.056}, "run_times": ["structure search with the learned potential PET-MAD and D3 (156 atoms): 234 s on 16 vCPUs (AMD EPYC).", "r²SCAN+rVV10 relaxation of a slab in our DFT code, 3 runs (72 to 156 atoms): 179 to 737 s each on 16 vCPUs (Intel Xeon).", "r²SCAN+rVV10 single point of a slab in our DFT code, 3 runs (72 to 156 atoms): 51 to 299 s each on 16 vCPUs (Intel Xeon)."]}